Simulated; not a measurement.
{"material": "amorphous B₂Ca₂O₅ on 4H-SiC", "family": "amorphous insulators on GaN and silicon carbide", "design": {"channel": "4H-SiC", "host": "B", "guest": "Ca", "share": 0.5, "nitrogen": 0}, "what": "one cell of amorphous B₂Ca₂O₅", "formula": "Ca28B28O70", "method": "Quenched from the melt with the learned potential PET-MAD, which also gave the vibrations, and relaxed with its cell in r²SCAN (our DFT code). The gap with vibrations is from one snapshot, so its difference from the gap at rest is noisy. A gap is at Γ. It passes over one filled level for every 20 anions, and up to as many empty ones that are spread over fewer than ten atoms. The optical permittivity is from r²SCAN in VASP.", "check_against_measurements": {"summary": "Barriers for holes were compared with 18 photoemission values from three groups, mostly of simple oxides on GaN. A change of insulator within one group's values was 0.63 eV off, against 1.03 eV for predicting no change, but among the metal oxides alone it was hardly better than predicting no change. Barriers for electrons failed the same check (1.6 eV off, no better than no change), and oxynitrides, the interface's own dipole and the other properties are unchecked.", "properties": {"barrier for holes": {"bar": "missed, with an error in a change of 0.63 eV, where 0.5 was allowed and predicting no change gives 1.03", "least_change_taken_as_resolved": "0.65 eV"}}, "failed": {"barrier for electrons": "an error in a change of 1.63 eV, against a bar of 0.50 and 1.60 for predicting no change"}}, "known_limit": "Against 12 measured cases on GaN and SiC, ten of this method's conduction edges were within about 0.8 eV, as often high as low. MgO's was about 3 eV too low, and that of an oxide of Al and Ti 1.5 eV too high. So a change in the barrier for electrons between insulators was no better than predicting none.", "caveats": ["By our own rule, a cell is partly crystallised if its cations' strongest Bragg peak is over half a perfect crystal's. Glassy ones have 0.15 to 0.4 of it, and some lie between.", "The hybrid's gaps of these glasses can miss those of real films by about 2 eV either way. Silica's is 9.9 eV against a measured 8.9 (Afanas'ev and Stesmans, 2000), and MgO's barriers on GaN are 2.3 eV for holes and 0.1 for electrons, against a measured 1.2 and 2.8 (Supardan and colleagues, 2019)."], "quench_ps": 14.7, "partly_crystallised": false, "density_g_cm3": 2.537, "optical_permittivity_zz": 2.633, "gap_ev": {"r2scan": 4.441, "hse06": 5.501, "dielectric_dependent_pbe0": 7.485, "dielectric_dependent_pbe0_with_vibrations": 7.19}, "cations": {"B": {"anions_around": 2.893, "median_bond_angstrom": 1.379}, "Ca": {"anions_around": 6.357, "median_bond_angstrom": 2.396}}, "largest_force_left_ev_angstrom": 0.014, "structure_from_learned_potential": {"lattice_angstrom": [[12.063, 0.0, 0.0], [0.0, 12.063, 0.0], [0.0, 0.0, 12.063]], "sites_fractional": [["Ca", 0.6623, 0.9877, 0.5759], ["O", 0.8642, 0.1133, 0.9318], ["O", 0.875, 0.2885, 0.5958], ["O", 0.2459, 0.2911, 0.3941], ["O", 0.9988, 0.8512, 0.1099], ["O", 0.6104, 0.7617, 0.2733], ["O", 0.7646, 0.87, 0.9447], ["Ca", 0.4473, 0.6866, 0.1935], ["O", 0.5267, 0.2183, 0.9541], ["Ca", 0.5784, 0.6672, 0.424], ["O", 0.5642, 0.0202, 0.257], ["O", 0.6635, 0.1374, 0.0662], ["O", 0.3712, 0.9044, 0.6741], ["O", 0.2589, 0.3743, 0.7468], ["B", 0.3549, 0.9845, 0.6093], ["O", 0.2712, 0.6855, 0.3884], ["Ca", 0.1141, 0.9831, 0.4433], ["B", 0.082, 0.9878, 0.7271], ["Ca", 0.308, 0.4987, 0.3899], ["Ca", 0.286, 0.9904, 0.8978], ["O", 0.7677, 0.5351, 0.7993], ["Ca", 0.0771, 0.6915, 0.3591], ["Ca", 0.7257, 0.5037, 0.9915], ["B", 0.7675, 0.7854, 0.6339], ["Ca", 0.15, 0.553, 0.796], ["Ca", 0.5179, 0.4129, 0.2204], ["B", 0.6402, 0.2013, 0.9804], ["Ca", 0.0003, 0.7855, 0.6926], ["O", 0.1528, 0.253, 0.5635], ["B", 0.1686, 0.208, 0.3532], ["B", 0.7617, 0.8015, 0.034], ["B", 0.5356, 0.013, 0.8163], ["Ca", 0.3747, 0.0107, 0.3447], ["O", 0.71, 0.0486, 0.3889], ["Ca", 0.0134, 0.358, 0.4852], ["Ca", 0.1755, 0.4961, 0.1351], ["B", 0.7372, 0.6268, 0.7524], ["O", 0.8235, 0.8779, 0.625], ["O", 0.739, 0.8462, 0.1428], ["O", 0.6176, 0.3043, 0.4599], ["Ca", 0.2778, 0.7429, 0.6022], ["O", 0.5608, 0.4789, 0.9008], ["B", 0.2328, 0.124, 0.0848], ["O", 0.8585, 0.2423, 0.7822], ["Ca", 0.5784, 0.8125, 0.9102], ["O", 0.5098, 0.1215, 0.7816], ["B", 0.3387, 0.2878, 0.1812], ["O", 0.7792, 0.1214, 0.6426], ["O", 0.659, 0.7762, 0.5908], ["O", 0.1735, 0.849, 0.9457], ["Ca", 0.2668, 0.1866, 0.696], ["B", 0.1399, 0.769, 0.8713], ["O", 0.3058, 0.0402, 0.0925], ["B", 0.5051, 0.5394, 0.9747], ["B", 0.6302, 0.8072, 0.1737], ["O", 0.7277, 0.5611, 0.468], ["O", 0.0813, 0.6385, 0.1868], ["O", 0.2693, 0.8726, 0.4478], ["O", 0.0884, 0.9451, 0.6219], ["Ca", 0.0084, 0.9847, 0.9769], ["O", 0.7678, 0.6893, 0.0242], ["O", 0.8096, 0.6958, 0.6931], ["B", 0.7838, 0.4822, 0.4313], ["B", 0.5829, 0.7124, 0.6513], ["O", 0.1906, 0.7502, 0.7703], ["O", 0.2492, 0.235, 0.1237], ["O", 0.6241, 0.6685, 0.7532], ["Ca", 0.4895, 0.0732, 0.0986], ["B", 0.0003, 0.4174, 0.9788], ["B", 0.3191, 0.591, 0.9887], ["Ca", 0.7579, 0.035, 0.1921], ["O", 0.3276, 0.8313, 0.2638], ["O", 0.2517, 0.5061, 0.9557], ["O", 0.2941, 0.5471, 0.6585], ["O", 0.9506, 0.0218, 0.1931], ["Ca", 0.7802, 0.2134, 0.4404], ["O", 0.5516, 0.8137, 0.0919], ["O", 0.1348, 0.1153, 0.0283], ["B", 0.6013, 0.0154, 0.3638], ["O", 0.7049, 0.3839, 0.1567], ["Ca", 0.0173, 0.2012, 0.1635], ["O", 0.2068, 0.1051, 0.3359], ["O", 0.419, 0.6109, 0.9275], ["Ca", 0.2044, 0.3144, 0.9329], ["O", 0.4744, 0.5504, 0.3341], ["O", 0.0442, 0.4081, 0.8719], ["O", 0.3221, 0.3985, 0.2066], ["Ca", 0.4713, 0.5297, 0.7462], ["O", 0.1595, 0.0579, 0.7728], ["B", 0.4592, 0.1808, 0.8691], ["O", 0.4349, 0.2352, 0.1986], ["O", 0.9107, 0.4821, 0.9991], ["B", 0.8167, 0.1993, 0.8831], ["O", 0.7194, 0.2537, 0.9149], ["O", 0.0494, 0.6999, 0.8905], ["B", 0.2322, 0.3037, 0.5061], ["Ca", 0.1854, 0.7955, 0.1312], ["O", 0.0452, 0.8768, 0.3006], ["O", 0.8227, 0.2284, 0.232], ["O", 0.9944, 0.9481, 0.7932], ["O", 0.5277, 0.5447, 0.0839], ["O", 0.4798, 0.9734, 0.9078], ["O", 0.6155, 0.9526, 0.7643], ["O", 0.3369, 0.0738, 0.5569], ["B", 0.5777, 0.3565, 0.5414], ["B", 0.0752, 0.5695, 0.549], ["O", 0.0619, 0.2422, 0.3388], ["B", 0.9953, 0.9163, 0.2046], ["B", 0.836, 0.213, 0.6708], ["O", 0.2975, 0.65, 0.0808], ["B", 0.2911, 0.7956, 0.3654], ["O", 0.0582, 0.3627, 0.0616], ["O", 0.5325, 0.9804, 0.4469], ["O", 0.0808, 0.6834, 0.556], ["Ca", 0.9075, 0.4239, 0.746], ["O", 0.105, 0.5186, 0.4497], ["O", 0.8438, 0.4037, 0.3965], ["Ca", 0.8081, 0.9815, 0.7972], ["O", 0.3481, 0.1903, 0.8736], ["Ca", 0.9558, 0.6678, 0.0516], ["B", 0.282, 0.4348, 0.6561], ["O", 0.4858, 0.6835, 0.6123], ["O", 0.3039, 0.3825, 0.552], ["B", 0.7644, 0.3058, 0.1914], ["O", 0.0342, 0.5054, 0.6348], ["O", 0.5391, 0.4081, 0.6224]]}, "structure_after_r2scan": {"lattice_angstrom": [[12.203, -0.213, 0.555], [-0.213, 11.362, -0.088], [0.555, -0.088, 12.041]], "sites_fractional": [["Ca", 0.6776, 0.986, 0.5931], ["O", 0.8561, 0.1254, 0.9512], ["O", 0.8708, 0.3193, 0.618], ["O", 0.1854, 0.2804, 0.3998], ["O", 0.9786, 0.8279, 0.1179], ["O", 0.5941, 0.7656, 0.2818], ["O", 0.7952, 0.8644, 0.9498], ["Ca", 0.4357, 0.689, 0.1952], ["O", 0.508, 0.2156, 0.9868], ["Ca", 0.573, 0.6479, 0.4264], ["O", 0.5416, 0.0317, 0.3012], ["O", 0.6327, 0.1101, 0.0823], ["O", 0.3955, 0.9764, 0.6629], ["O", 0.331, 0.399, 0.6996], ["B", 0.4322, 0.0273, 0.5648], ["O", 0.2428, 0.7041, 0.3098], ["Ca", 0.0939, 0.9136, 0.4678], ["B", 0.0999, 0.9891, 0.742], ["Ca", 0.282, 0.5209, 0.3794], ["Ca", 0.2978, 0.964, 0.8733], ["O", 0.7666, 0.5381, 0.808], ["Ca", 0.041, 0.6653, 0.3248], ["Ca", 0.7162, 0.4783, 0.9894], ["B", 0.7868, 0.7815, 0.62], ["Ca", 0.1846, 0.5412, 0.7688], ["Ca", 0.4924, 0.3971, 0.2191], ["B", 0.6166, 0.1912, 0.009], ["Ca", 0.0008, 0.7707, 0.704], ["O", 0.1619, 0.2651, 0.5953], ["B", 0.1121, 0.1784, 0.3879], ["B", 0.7722, 0.7915, 0.0387], ["B", 0.5477, 0.0061, 0.8324], ["Ca", 0.3463, 0.0562, 0.3562], ["O", 0.696, 0.0503, 0.4102], ["Ca", 0.0211, 0.3651, 0.5076], ["Ca", 0.1928, 0.4848, 0.0927], ["B", 0.74, 0.6222, 0.7456], ["O", 0.8453, 0.881, 0.6196], ["O", 0.7376, 0.8398, 0.1466], ["O", 0.6503, 0.3142, 0.4598], ["Ca", 0.3147, 0.7956, 0.6143], ["O", 0.5554, 0.4636, 0.8932], ["B", 0.2082, 0.1005, 0.0914], ["O", 0.8375, 0.2548, 0.8016], ["Ca", 0.5923, 0.7975, 0.9185], ["O", 0.534, 0.1241, 0.8098], ["B", 0.3046, 0.2683, 0.1997], ["O", 0.7897, 0.1286, 0.6486], ["O", 0.6805, 0.7752, 0.5818], ["O", 0.1551, 0.8458, 0.9489], ["Ca", 0.3064, 0.1862, 0.6832], ["B", 0.1528, 0.7601, 0.869], ["O", 0.2859, 0.0218, 0.0724], ["B", 0.5116, 0.537, 0.97], ["B", 0.6264, 0.8068, 0.1811], ["O", 0.7514, 0.5846, 0.408], ["O", 0.0761, 0.6106, 0.1542], ["O", 0.2794, 0.8627, 0.44], ["O", 0.133, 0.9234, 0.6492], ["Ca", 0.9798, 0.9657, 0.9883], ["O", 0.7687, 0.6726, 0.0277], ["O", 0.8189, 0.6822, 0.6731], ["B", 0.8116, 0.4979, 0.4022], ["B", 0.5961, 0.7218, 0.6533], ["O", 0.2393, 0.7501, 0.7873], ["O", 0.2143, 0.2086, 0.1535], ["O", 0.6323, 0.6669, 0.7478], ["Ca", 0.4631, 0.0101, 0.1211], ["B", 0.0066, 0.3961, 0.9627], ["B", 0.3425, 0.6183, 0.9679], ["Ca", 0.7373, 0.0339, 0.2091], ["O", 0.3376, 0.8773, 0.2454], ["O", 0.2872, 0.5311, 0.9165], ["O", 0.3014, 0.5653, 0.5892], ["O", 0.9251, 0.009, 0.2022], ["Ca", 0.811, 0.2128, 0.447], ["O", 0.5538, 0.8258, 0.1022], ["O", 0.1098, 0.0937, 0.0437], ["B", 0.5858, 0.0248, 0.3976], ["O", 0.6886, 0.3865, 0.1755], ["Ca", 0.0042, 0.1958, 0.1829], ["O", 0.1581, 0.0748, 0.3776], ["O", 0.4559, 0.6385, 0.9262], ["Ca", 0.1617, 0.2328, 0.9112], ["O", 0.4577, 0.5505, 0.3291], ["O", 0.0692, 0.3931, 0.8586], ["O", 0.3011, 0.3895, 0.2062], ["Ca", 0.4672, 0.527, 0.7508], ["O", 0.1664, 0.0752, 0.7872], ["B", 0.4608, 0.182, 0.8901], ["O", 0.3905, 0.2083, 0.2286], ["O", 0.9085, 0.4513, 0.9704], ["B", 0.8019, 0.2097, 0.9086], ["O", 0.7032, 0.2592, 0.953], ["O", 0.0618, 0.6829, 0.8626], ["B", 0.2237, 0.2989, 0.5039], ["Ca", 0.1817, 0.8037, 0.1318], ["O", 0.0243, 0.8634, 0.301], ["O", 0.8111, 0.2315, 0.2371], ["O", 0.9979, 0.9567, 0.7963], ["O", 0.522, 0.5354, 0.0801], ["O", 0.4782, 0.9515, 0.9133], ["O", 0.6343, 0.946, 0.7807], ["O", 0.3879, 0.1231, 0.5236], ["B", 0.6057, 0.3932, 0.5201], ["B", 0.0655, 0.6018, 0.539], ["O", 0.0039, 0.2041, 0.3841], ["B", 0.9721, 0.9006, 0.2114], ["B", 0.8298, 0.2319, 0.687], ["O", 0.3057, 0.6703, 0.0639], ["B", 0.2877, 0.8144, 0.3342], ["O", 0.0523, 0.3439, 0.0487], ["O", 0.5247, 0.9806, 0.4985], ["O", 0.0489, 0.7187, 0.5232], ["Ca", 0.9212, 0.4449, 0.7672], ["O", 0.0981, 0.5328, 0.4472], ["O", 0.8787, 0.4156, 0.3942], ["Ca", 0.8201, 0.9939, 0.8005], ["O", 0.354, 0.1909, 0.8732], ["Ca", 0.9587, 0.6479, 0.0335], ["B", 0.3188, 0.4492, 0.6004], ["O", 0.4937, 0.7133, 0.6301], ["O", 0.3159, 0.3746, 0.5038], ["B", 0.7503, 0.3098, 0.2054], ["O", 0.0418, 0.5492, 0.6419], ["O", 0.5643, 0.4775, 0.5766]]}, "run_times": ["r²SCAN and HSE06 on the channel's crystal in our DFT code (8 atoms): 8 s on 16 vCPUs (Intel Xeon).", "melt, quench and vibrations of the glass with PET-MAD, 6 runs (126 atoms): 2,785 to 2,914 s each on 4 vCPUs (AMD EPYC).", "r²SCAN relaxation of the glass in our DFT code, 6 runs (126 atoms): 351 to 1,269 s each on 16 vCPUs (AMD EPYC).", "levels of the glass in our DFT code, once with HSE06 and twice with dielectric-dependent PBE0, 6 runs (126 atoms): 346 to 601 s each on 16 vCPUs (AMD EPYC, Intel Xeon).", "melt and quench of the insulator on the channel with PET-MAD, 10 runs (297 atoms): 1,559 to 2,600 s each on 16 vCPUs (AMD EPYC).", "r²SCAN relaxation of the stack in our DFT code, 10 runs (393 atoms): 287 to 951 s each on 16 vCPUs (AMD EPYC, Intel Xeon)."]}